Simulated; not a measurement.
{"formula": "La2AgAu", "space_group": "Pmc2_1", "property": "Mössbauer parameters", "of": {"nucleus": "197Au"}, "method": {"name": "r²SCAN", "program": "dft", "known_error": "Those of linear gold(I) were 11 to 38% too small, and those of square-planar gold(III) up to 1.9 mm/s off, most of all where the measured one is near zero."}, "notes": ["Spin–orbit coupling is left out, which can move the gradients at and beside Au. In our tests it moved some heavy elements' by next to nothing, and Bi's in Bi₂Se₃ by over half.", "The line was fitted to shifts from −1.47 to +2.45 mm/s, so one outside that range may be further off."], "values": {"sites": {"Au": {"isomer_shift_mm_per_s": null, "quadrupole_splitting_mm_per_s": -2.08, "Vzz_1e21_V_per_m2": -18.6, "asymmetry": 0.57, "Vzz_axis": "along a"}}}, "structure": {"cell": {"a": 4.916, "b": 5.941, "c": 7.693}, "sites": [["La", "2a", 0, 0.1011, 0], ["La", "2b", 0.5, 0.3801, 0.3697], ["Ag", "2a", 0, 0.3989, 0.6509], ["Au", "2b", 0.5, 0.1189, 0.7265]], "relaxed_in": "r²SCAN", "starting_structure": "a calculated one from the Open Quantum Materials Database"}, "ground_state": {"method": "r²SCAN", "program": "dft", "energy_above_hull_meV_per_atom": 0, "magnetic_order": "none"}, "notes_on_the_results": {"notes": ["The parameters are for atoms at rest. Velocities are for the γ ray of 77.3 keV. The splitting has the sign of eQVzz, for the ground level's tabulated quadrupole moment Q of +547 mb (Stone, IAEA, INDC(NDS)-0833, 2021).", "At Au the isomer shift comes out as +6.86 mm/s.", "By Löwdin's projections in the DFT code, Au's d orbitals hold 9.57 electrons, and dxy + dx²−y² − (dxz + dyz)/2 − dz² is 0.00, with z along the axis of Vzz. These counts move charge from anions to cations, so they compare only between sites with like neighbours, and to about 0.03 electron. A positive imbalance makes Vzz more positive, but uneven p orbitals, which aren't counted, often outweigh it.", "The isomer shift is against a source in Pt, from the density at the nucleus by a straight line that is fitted to the measured shifts of 12 sites. It misses those by nearly a fifth of their range, so the shift isn't given as a value."]}, "run_times": {"this_property": ["r²SCAN single point with electric field gradients (8 atoms, 1,760 k-points): 84 s on 16 vCPUs (Intel Xeon).", "r²SCAN single point with electric field gradients on a coarser k-mesh as a check (8 atoms, 840 k-points): 1.8 min on 4 vCPUs (Intel Xeon).", "r²SCAN single point (8 atoms, 400 k-points): 94 s on 4 vCPUs (AMD EPYC).", "Together these used 36 vCPU-minutes."]}}